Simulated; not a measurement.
{"formula": "Y3CuAg2", "space_group": "P4/mmm", "property": "relaxed structure and formation energy", "method": {"name": "r²SCAN", "program": "dft", "known_error": "On alloys and other crystals with few anions or none in our tests, it missed measured formation enthalpies by 0.05 eV per atom and volumes by 1.5% on average. Its competing phases and elements may have used any of our builds. Put on one zero, their energies agreed within 0.13 meV per atom in nine of ten, but about one magnetic run in fifty ended in another state."}, "notes": ["A learned potential took the relaxation's first steps, and DFT finished it. No distortion of lower symmetry was looked for, except any that an order of spins or orbitals brings, so the crystal may be unstable against one.", "The hull is built from a list of measured and predicted phases of these elements, in the same method. Most of those were relaxed by a learned potential and then loosely by DFT, which in a few left the potential's cell as it was.", "In our tests the cohesive energies of 22 transition metals missed by 0.4 eV per atom on average, and a compound carries its elements' errors in proportion.", "The states at the Fermi level are averaged over about 0.1 eV.", "A label such as Y1 counts that element's sites, in the structure's order.", "The formation energy is relative to hcp Y (ferromagnetic in r²SCAN, unlike the real metal; the moments lower that metal by about 40 meV per Y atom), fcc Cu and fcc Ag.", "Our list of phases has no other structure of this formula, so none was compared."], "structure": {"cell": {"a": 3.553, "c": 10.836}, "sites": [["Y", "1a", 0, 0, 0], ["Y", "2g", 0, 0, 0.3442], ["Cu", "1d", 0.5, 0.5, 0.5], ["Ag", "2h", 0.5, 0.5, 0.1713]], "relaxed_in": "r²SCAN", "before_relaxation": {"source": "a calculated one from the Alexandria database", "space_group": "P4/mmm", "cell": {"a": 3.578, "c": 10.898}, "sites": [["Y", "1a", 0, 0, 0], ["Y", "2g", 0, 0, 0.3439], ["Cu", "1d", 0.5, 0.5, 0.5], ["Ag", "2h", 0.5, 0.5, 0.1711]]}}, "values": {"formation_energy_eV_per_atom": -0.286, "energy_above_hull_meV_per_atom": 10, "cohesive_energy_eV_per_atom": 3.95, "band_gap_eV": 0.0, "states_at_fermi_level_per_eV_per_atom": 0.55, "unenhanced_sommerfeld_coefficient_mJ_per_K2_per_mol_of_atoms": 1.3, "density_g_per_cm3": 6.63, "volume_Å3_per_atom": 22.8, "magnetic_order": "none", "dimensions_of_bonding": 3, "is_polar": false, "nearest_neighbours_Å": {"Y–Cu": 3.03, "Y–Ag": 3.12}, "neighbours": {"Y1": "8 Ag at 3.12 Å and 4 Y at 3.55 Å", "Y2": "4 Cu at 3.03 Å, 4 Ag at 3.13 Å and 5 Y (1 at 3.38 and 4 at 3.55 Å)", "Cu": "8 Y at 3.03 Å, 4 Cu at 3.55 Å and 2 Ag at 3.56 Å", "Ag": "8 Y (4 at 3.12 and 4 at 3.13 Å), 4 Ag at 3.55 Å and 1 Cu at 3.56 Å"}, "lowest_mixture_of_other_formulas": [{"formula": "YAg", "space_group": "Pm-3m", "share_of_atoms": 0.667, "formation_energy_eV_per_atom": -0.323, "structure_is_from": "the Materials Project"}, {"formula": "YCu", "space_group": "Pnma", "share_of_atoms": 0.333, "formation_energy_eV_per_atom": -0.242, "structure_is_from": "the Materials Project"}], "energy_above_that_mixture_meV_per_atom": 10}, "notes_on_the_results": {"notes": ["The relaxed crystal is itself among the listed phases, one from Alexandria.", "No lower state came from starting with parallel spins."]}, "run_times": {"relaxation_and_ground_state": ["The learned potential PET-MAD, first guess at the structure, which DFT may not use (6 atoms): 14 s on 4 vCPUs (Intel Xeon).", "r²SCAN single point, 5 runs (6 atoms): from 8 s (100 k-points, spin-polarised) to 13 s (256 k-points, spin-polarised, light settings) on 4 vCPUs (AMD EPYC), summing to 51 s.", "r²SCAN relaxation (6 atoms, 288 k-points, 4 steps): 14 s on 4 vCPUs (AMD EPYC).", "r²SCAN relaxation (6 atoms, 600 k-points, 5 steps): 9 s on 16 vCPUs (AMD EPYC).", "r²SCAN single point with band energies (6 atoms, 324 k-points, bands at 170 k-points): 13 s on 4 vCPUs (AMD EPYC).", "Together these used 8.5 vCPU-minutes."]}}